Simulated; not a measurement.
{"formula": "Ga4AsP3", "space_group": "P-43m", "property": "point defect", "of": {"defect": "O on As's site"}, "method": {"name": "r²SCAN supercell at one k-point, searched from several starting structures in PBEsol, corrected for its size, and set against HSE06's band edges", "program": "VASP 6.6.1, with our DFT code for the band edges and the permittivity, and pydefect 0.10.1 for the correction", "known_error": "Twenty donors' levels were 0.15 eV from measured ones on average, but the seven deeper than 0.1 eV were 0.4 off and the worst 1.4; formation energies were 0.5 eV off for Schottky and Frenkel pairs, nearly all in halides, and a like calculation of neutral oxygen vacancies was 0.8 eV off."}, "notes": ["O₂ is taken as no richer than at 1000 K and 1 bar, and all else is at 0 K.", "The remaining notes are on the crystal's structure and ground state.", "The gap in r²SCAN is typically 20 to 30% too narrow, by our tests."], "caution": "Some of these results are doubtful; see the notes after them.", "structure": {"cell": {"a": 5.505}, "sites": [["Ga", "4e", 0.2542, 0.2542, 0.2542], ["As", "1a", 0, 0, 0], ["P", "3c", 0, 0.5, 0.5]], "relaxed_in": "r²SCAN", "starting_structure": "an ordered model of a disordered alloy, made by putting other elements into a structure from the Materials Project or the Crystallography Open Database and relaxing it with the learned potential PET-OMat"}, "values": {"host_band_gap_eV": 1.94, "stable_charges": [1, -1], "further_charges_may_be_stable": true, "transition_levels": [{"charges": "+1/-1", "above_valence_band_eV": 1.29, "below_conduction_band_eV": 0.65}], "formation_energy_with_fermi_level_at_valence_band_top_eV": {"+1": 1.15, "0": 2.47, "-1": 3.73, "-2": 6.17, "-3": 8.58}, "formation_energy_with_fermi_level_in_mid_gap_eV": 2.12, "growth_for_these_energies": {"favours_the_defect": "most", "chemical_potentials_from_elements_at_0_K_eV": {"O": -3.54, "As": -0.91}, "in_equilibrium_with": ["the phases into which the crystal would decompose, in its place", "solid GaP from the Materials Project", "solid GaO from our own calculations"]}, "capture_of_a_carrier": {"charge_before": -1, "captures": "hole", "zero_phonon_line_eV": 1.26, "relaxation_energy_eV": 0.77, "mean_phonon_energy_meV": 21, "huang_rhys_factor": 36.0, "classical_barrier_to_nonradiative_capture_eV": 0.08, "emission_peak_if_radiative_eV": 0.49, "emission_width_at_300_K_eV": 0.48}}, "ground_state": {"method": "r²SCAN", "program": "our DFT code", "energy_above_hull_meV_per_atom": 6, "magnetic_order": "none"}, "notes_on_the_results": {"notes": ["Charges from +1 to −3 were calculated, in a supercell of 48 atoms whose images lie 9.5 Å apart. There, at one mean-value k-point, away from Γ, VASP relaxed 15 defect structures with PBEsol, and then, with r²SCAN, the best at each charge that the defect held. A relaxation stops, often at its first step in the second functional, once it is predicted to gain under 4 meV more in the first or 8 meV in the second, and that gain is counted. One that runs out of steps may have up to 50 meV left. The size correction (after Kumagai and Oba) uses a static permittivity of 11.8.", "Aligned by the mean electrostatic potential, HSE06's valence-band top lies 0.23 eV below r²SCAN's, and its conduction-band bottom 0.14 eV above r²SCAN's, whose gap is 1.57 eV with the supercell's settings. Unless it is said below, a deep level stays put while those edges move, so its depth changes by that edge's shift.", "The level (+1/−1) takes more than one electron at once, but there the charge 0 lies 0.04 eV higher, so near that a negative U isn't shown.", "At a charge of +1, it has 4 Ga at 2.17 Å, where As had 4 Ga at 2.42 Å. At a charge of −1, it has 3 Ga at 1.93 to 2.14 Å, where As had 4 Ga at 2.42 Å, and lies 0.7 Å off the site, and one Ga atom has moved 0.8 Å towards the defect's site.", "These energies put the crystal 6 meV per atom above its competing phases of other formulas, which is within the functional's error, so it is taken as level with them, which narrows the chemical potentials' range or fixes them.", "At a charge of −1 the defect can capture a hole from the valence-band top, which frees 1.26 eV. The atoms then move, by 8.0 amu^½ Å in mass-weighted distance, and give 0.77 eV to phonons, so the emission peaks at 0.49 eV. Of that relaxation, 0.03 eV is the correction for the cell's size, mostly for the ions' polarisation beyond it. The motion and its forces are only those within the cell. By the forces that set off that motion, the phonons' mean energy is 21 meV, and so the Huang–Rhys factor is 36. That makes the band 0.30 eV wide at half its height in the cold, and 0.48 eV at 300 K. The two states' parabolas cross 0.08 eV up, which is the classical barrier to capture without light. Any error in HSE06's gap passes into these energies. This capture is at the level (0/−1), 1.26 eV above the valence-band top and 0.69 eV below the conduction-band bottom. That isn't among the levels above, since the state at a charge of 0 misses being stable by 0.04 eV where it comes nearest. In that state, with one unpaired electron and 50% of the atoms' spin on four Ga and one O, it has 4 Ga at 2.14 Å, where As had 4 Ga at 2.42 Å. Stiff modes rule the phonons' mean energy, so the Huang–Rhys factor is a lower bound. In our tests in GaN, this method's emission peaks were 0.15 to 0.9 eV too low.", "At a charge of −2, where it isn't stable, the last carriers may be the band's own, which only so small a cell holds near the defect. The size correction reaches 1.7 eV, so the energy at a charge of −3 is less sure. Only the nearest neighbours are listed, so longer bonds may be left out."]}, "run_times": {"this_property": ["Our DFT code, r²SCAN single point (8 atoms, 54 k-points): 8 s on 4 vCPUs (AMD EPYC).", "Our DFT code, HSE06 single point with band energies (8 atoms, 54 k-points, bands at 1 k-point): 14 s on 16 vCPUs (AMD EPYC).", "Our DFT code, r²SCAN single point with band energies (8 atoms, 108 k-points, bands at 4 k-points): 9 s on 4 vCPUs (AMD EPYC).", "Our DFT code, r²SCAN DFPT Γ-point phonons, permittivity and Born charges with their ground state (8 atoms, 5×5×5 k-mesh, 7×7×7 k-mesh for the density and further k-points of its own for the field's response): 32 s on 16 vCPUs (AMD EPYC).", "pydefect, finite-size charge corrections, 17 runs: 2 to 3 s each on 4 vCPUs, summing to 35 s.", "Its runs, timed or not, include those on the perfect crystal, and any on an element, but not those behind its hull of competing phases."]}}